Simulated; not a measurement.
{"formula": "ZnSc2S4", "space_group": "Fd-3m", "property": "doping limits", "method": {"name": "r²SCAN supercells of the charged native defects, at one k-point, corrected for their size, and set against HSE06's band edges", "program": "VASP 6.6.1, with our DFT code for the band edges and the permittivity, and pydefect 0.10.1 for the correction", "known_error": "Where two crystals' limits differed by 0.75 eV or more, the one with the lower value had reached the higher measured carrier density in 26 of 26 p-type pairs, mostly against three oxides, and 36 of 47 n-type ones, and in wide gaps the limits can be too hopeful by 0.7 eV or more."}, "notes": ["The limits are from vacancies of Zn, Sc and S; interstitial Zn, Sc and S; the antisites S on Zn, S on Sc, Zn on S, Sc on S, Sc on Zn and Zn on Sc. Net charges are in brackets, with any spin. With its electrons paired, each is taken at its usual charges, or, if it has none, at growing charges of both signs, up to one that is too great for it, and beyond 4 only as far as its ions' full charges lead. Unpaired electrons are tried where one of those states has a level for them. A listed state needn't be the defect's stable one anywhere in the gap, and at a high charge may include carriers that the host traps beside it. The supercell has 56 atoms, and its images lie 10.5 Å apart. There, at one mean-value k-point, away from Γ, VASP relaxed 51 defect structures with PBEsol, and then, with r²SCAN, each defect's best at each charge that it held. A relaxation stops, often at its first step in the second functional, once it is predicted to gain under 4 meV more in the first or 8 meV in the second, and that gain is counted. One that runs out of steps may have up to 50 meV left. The size correction (after Kumagai and Oba) uses a static permittivity of 15.4.", "A limit is the Fermi level at which the first of these native defects costs nothing, and says nothing of whether a dopant dissolves or is shallow."], "caution": "The crystal's structure or ground state is in some doubt; see the notes after the results.", "structure": {"origin_choice": 2, "cell": {"a": 10.491}, "sites": [["Zn", "8a", 0.125, 0.125, 0.125], ["Sc", "16d", 0.5, 0.5, 0.5], ["S", "32e", 0.2545, 0.2545, 0.2545]], "relaxed_in": "r²SCAN", "starting_structure": "a calculated one from the Materials Project"}, "values": {"host_band_gap_eV": 1.57, "p_type_limit_above_valence_band_eV": 0.23, "n_type_limit_below_conduction_band_eV": -0.92, "growth_for_these_limits": "the best for each doping"}, "ground_state": {"method": "r²SCAN", "program": "our DFT code", "energy_above_hull_meV_per_atom": 3, "magnetic_order": "none"}, "notes_on_the_results": {"notes": ["Aligned by the mean electrostatic potential, HSE06's valence-band top lies 0.35 eV below r²SCAN's, and its conduction-band bottom 0.28 eV above r²SCAN's, whose gap is 0.94 eV with the supercell's settings. The chemical potentials are bounded by the crystal's competing phases, calculated in our DFT code with r²SCAN at 0 K. Any lower form of its own formula is ignored. These energies put the crystal 3 meV per atom above its competing phases of other formulas, which is within the functional's error, so it is taken as level with them, which narrows the chemical potentials' range or fixes them.", "p-type limit: 0.23 eV, counted from the valence-band top into the gap. With the Fermi level there, Sc on Zn (+) costs nothing. By HSE06's edges that is too near the edge to tell whether p-type doping is hindered. This is with chemical potentials, counted from the elements at 0 K, of −1.96 eV for Zn, −5.49 eV for Sc and 0.00 eV for S, in equilibrium with elemental S, solid Sc₂S₃ from the Materials Project and solid ZnS from the Materials Project.", "In that growth, with the Fermi level at the valence-band top, the formation energies, in the order in which the donors would pin it, are −0.23 eV for Sc on Zn (+), −0.05 eV for interstitial Sc (3+), 0.31 eV for interstitial Zn (2+), 0.63 eV for the S vacancy (2+), 2.02 eV for Sc on S (5+), 0.98 eV for interstitial Sc (2+, spin 1/2), 2.00 eV for Zn on S (4+), 1.25 eV for S on Zn (2+), 3.21 eV for Sc on S (4+, spin 1/2), 1.40 eV for S on Sc (+), 4.23 eV for Sc on S (3+, spin 1), 1.44 eV for S on Zn (+, spin 1/2) and 3.06 eV for Zn on S (2+). Sc on Zn (+) has 4 S at 2.42 Å, where Zn had 4 S at 2.35 Å.", "n-type limit: −0.92 eV, counted from the conduction-band bottom into the gap, and so inside the band. Only with the Fermi level there would the Zn vacancy (2−) cost nothing. This is with chemical potentials, counted from the elements at 0 K, of −0.05 eV for Zn, −2.62 eV for Sc and −1.92 eV for S, in equilibrium with solid Sc₂S₃ from the Materials Project, solid ZnS from the Materials Project and solid Sc₃S₄ (structure by analogy). The limit depends on how stable solid Sc₃S₄ really is, for which only a predicted structure was used.", "In that growth, with the Fermi level at the conduction-band bottom, the formation energies, in the order in which the acceptors would pin it, are 1.84 eV for the Zn vacancy (2−), 4.31 eV for the Sc vacancy (3−), 1.56 eV for Zn on Sc (−), 7.62 eV for S on Sc (3−), 7.13 eV for interstitial S (2−), 7.54 eV for S on Sc (2−, spin 1/2) and 7.11 eV for S on Sc (−). Where a defect costs more at a greater charge, by these energies it never takes that charge with the Fermi level in the gap. Around the Zn vacancy (2−), its 4 nearest S (at first 2.35 Å away) move about 0.05 Å outwards.", "S on Zn (4+), S on Zn (3+), S on Sc (3+), S on Sc (2+) and the Sc vacancy (2−) are left out, since each doesn't hold that charge here, and takes electrons from the valence band or from distant atoms. Sc on S (+), the S vacancy (2−), the S vacancy (−), interstitial S (−), S on Sc (5−), S on Sc (4−), Zn on S (2−), Zn on S (−) and Sc on S (−) are left out, since each doesn't hold that charge here, and gives electrons to the conduction band or to distant atoms. Whether a defect holds a charge was tested only in PBEsol or r²SCAN, so a state that is left out might be held with the Fermi level between r²SCAN's band edge and HSE06's. Both limits lie beyond r²SCAN's own band edges, so such a state could pin the Fermi level sooner. A hole or an electron in a wide orbital that is made of a band's own states is taken to move with that band's edge from r²SCAN to HSE06. The formation energies above include that change, which is 0.28 eV for Sc on S (3+, spin 1) and 0.28 eV for Sc on S (4+, spin 1/2). Far inside a band, a charge state that wasn't calculated can form first. So may one that the defect doesn't hold at the band's edge. Such a limit can therefore be too hopeful, by up to about 1 eV.", "The remaining notes are on the crystal's structure and ground state.", "Learned potentials relaxed some other structures of this formula and put them higher, and DFT didn't calculate them, so one may still be lower.", "At its size, the gap in r²SCAN is typically 20 to 40% too narrow, by our tests, and can be under half the real one."]}, "run_times": {"this_property": ["Our DFT code, r²SCAN single point (14 atoms, 3×3×3 k-mesh): 7 s on 4 vCPUs (AMD EPYC).", "Our DFT code, HSE06 single point (14 atoms, 4×4×4 k-mesh): 33 s on 16 vCPUs (AMD EPYC).", "Our DFT code, r²SCAN single point with band energies (14 atoms, 4×4×4 k-mesh, bands at 4 k-points): 10 s on 4 vCPUs (AMD EPYC).", "Our DFT code, r²SCAN DFPT Γ-point phonons, permittivity and Born charges with their ground state (14 atoms, 5×5×5 k-mesh, further k-points of its own for the field's response): 49 s on 16 vCPUs (AMD EPYC).", "pydefect, finite-size charge corrections, 72 runs: 2 to 4 s each on 4 vCPUs, summing to 2.6 min.", "Its runs, timed or not, include those on the perfect crystal, and any on an element, but not those behind its hull of competing phases."]}}